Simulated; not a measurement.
{"formula": "C9H6O2", "space_group": "P-1", "property": "effective masses", "method": {"name": "r²SCAN+rVV10 without spin–orbit coupling or phonons, as the bare bands' conductivity masses, averaged over each edge's carriers at 300 K", "program": "The DFT code and BoltzTraP2 26.3.1"}, "notes": ["A carrier's mass is the harmonic mean over directions.", "The distance to the next band is the least at one k-point, among the states within 0.1 eV of the edge.", "Values are capped at 50 mₑ. A heavier mass is only rough, and the interpolation's noise can make it far too light.", "Coordinates of k are in the reciprocal axes of the conventional cell.", "The remaining notes are on the crystal's structure and ground state.", "In a crystal of molecules, the gap in r²SCAN+rVV10 was typically 35 to 45% narrower than by G₀W₀ in our tests."], "structure": {"cell": {"a": 3.694, "b": 8.058, "c": 11.713, "alpha": 102.3, "beta": 95.64, "gamma": 100.88}, "sites": [["C", "2i", 0.1245, 0.5078, 0.281], ["C", "2i", 0.1422, 0.4534, 0.1615], ["C", "2i", 0.1918, 0.4027, 0.3567], ["C", "2i", 0.2304, 0.2924, 0.1162], ["C", "2i", 0.2634, 0.2393, 0.9948], ["C", "2i", 0.299, 0.1958, 0.8921], ["C", "2i", 0.2765, 0.2414, 0.3124], ["C", "2i", 0.2961, 0.1863, 0.1925], ["C", "2i", 0.3589, 0.1302, 0.392], ["H", "2i", 0.0571, 0.6326, 0.315], ["H", "2i", 0.0902, 0.5361, 0.1027], ["H", "2i", 0.1846, 0.4448, 0.4503], ["H", "2i", 0.3366, 0.1538, 0.8021], ["H", "2i", 0.3648, 0.0623, 0.1583], ["H", "2i", 0.3987, 0.1116, 0.5531], ["O", "2i", 0.3128, 0.188, 0.5023], ["O", "2i", 0.4672, 0.9941, 0.3581]], "relaxed_in": "r²SCAN+rVV10", "starting_structure": "a measured one from the Crystallography Open Database"}, "values": {"electron_mass_mₑ": 4.4, "electron_masses_by_direction_mₑ": {"at 8° from [1−11]": 2.7, "at 12° from a": 4.4, "at 22° from the normal to the ac plane": 12}, "electron_density_of_states_mass_mₑ": 4.5, "effective_density_of_conduction_states_at_300_K_per_cm3": 2.4e+20, "conduction_bottom_at": "zone-boundary point k = (0, 0.5, 0)", "distance_to_the_next_conduction_band_eV": 0.03, "hole_mass_mₑ": 3.7, "hole_masses_by_direction_mₑ": {"at 8° from the normal to the bc plane": 1.7, "along b": 4.7, "normal to the ab plane": "over 50"}, "hole_density_of_states_mass_mₑ": 4.2, "effective_density_of_valence_states_at_300_K_per_cm3": 2.1e+20, "valence_top_at": "zone-boundary point k = (0, 0, 0.5)", "distance_to_the_next_valence_band_eV": 0.07}, "ground_state": {"method": "r²SCAN+rVV10", "program": "dft", "energy_above_hull_meV_per_atom": 296, "magnetic_order": "none"}, "notes_on_the_results": {"notes": ["Holes, whose edge lies at the zone-boundary point k = (0, 0, 0.5): 1.71 mₑ at 8° from the normal to the bc plane, 4.74 along b and 71 normal to the ab plane, with a harmonic mean of 3.71. Their density-of-states mass, with all bands and valleys, is 4.18 mₑ. At the edge's own wavevector, the next band lies 0.27 eV lower. Among the states within 0.1 eV of the edge, that vertical distance falls to about 0.07 eV.", "The remaining notes are on the crystal's structure and ground state.", "Its volume ends 9% smaller than in the measured structure from which it began. The calculation leaves out thermal and zero-point expansion."], "on_the_method": {"known_error": "We have no test on crystals of molecules or on bands as narrow as its electrons' and holes', whose masses depend strongly on the functional, and whose real carriers often hop as small polarons."}}, "run_times": {"this_property": ["r²SCAN+rVV10 single point with band energies, 5 runs (34 atoms, 32 k-points): from 5 s (bands at 54 k-points) to 28 s (bands at 320 k-points) on 16 vCPUs, summing to 78 s.", "BoltzTraP2, band interpolation and Boltzmann transport (34 atoms, 5 bands, 406 irreducible k-points): 8 s on 4 vCPUs (AMD EPYC).", "Together these used 21 vCPU-minutes."]}}